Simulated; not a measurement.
{"formula": "Y2Ir2Cu", "space_group": "Immm", "property": "electron–phonon coupling and superconductivity", "method": {"name": "Harmonic phonons and their coupling to the electrons by linear response in r²SCAN, without spin–orbit coupling, and then the isotropic Eliashberg equations, with an assumed μ* of 0.13, the conventional value (arXiv:cond-mat/9604124), which we take at the phonons' root mean square energy", "program": "dft", "known_error": "In our tests on 39 superconductors it gave 0.3 to 5.5 times the measured transition temperature, and typically 1.3 times, on 20 its λ was typically 1.5 times the value inferred from experiment, and a few metals that hardly superconduct, or don't, got transitions of up to 12 K."}, "notes": ["The mesh of phonons stands for a supercell 12 Å wide. The electrons' smearing of 0.4 eV, with which the phonons were calculated, can hide a weak charge-density wave. For the sums over the Fermi surface, the phonons and their coupling were interpolated onto a much denser mesh.", "Spin–orbit coupling is left out, which may matter with Ir.", "Our own script gets the gap at 0 K, which is Δ and not 2Δ, from the isotropic transition by Mitrović's fit, the coherence length from that gap, and the penetration depth from λ and the plasma energy, as means over directions for a crystal without defects."], "caution": "Some of these results are doubtful; see the notes after them.", "structure": {"cell": {"a": 4.189, "b": 5.681, "c": 8.195}, "sites": [["Y", "4i", 0, 0, 0.2944], ["Ir", "4g", 0, 0.2707, 0], ["Cu", "2b", 0, 0.5, 0.5]], "relaxed_in": "r²SCAN", "starting_structure": "a calculated one from the Alexandria database"}, "values": {"electron_phonon_coupling_lambda": 0.47, "lambda_by_the_element_that_moves": {"Y": 0.13, "Ir": 0.28, "Cu": 0.07}, "three_lowest_branches_share_of_lambda_percent": 40, "most_strongly_coupled_share_of_the_zone_that_gives_half_of_lambda_percent": 42, "superconducting_temperature_K": 0.62, "superconducting_temperature_at_other_mu_star_K": {"0.10": 1.1, "0.16": 0.29}, "superconducting_temperature_anisotropic_K": 0.93, "superconducting_temperature_by_mcmillans_formula_K": 0.7, "superconducting_temperature_by_allen_and_dynes_formula_K": 0.71, "superconducting_gap_meV": 0.095, "london_penetration_depth_nm": 60, "coherence_length_nm": 680, "sommerfeld_coefficient_with_phonon_enhancement_mJ_per_K2_per_mol_of_formula_units": 10, "states_of_both_spins_at_fermi_level_per_eV_per_atom": 0.57, "plasma_energy_eV": 4.0, "root_mean_square_fermi_speed_1e6_m_per_s": 0.45, "coupling_weighted_logarithmic_mean_phonon_energy_meV": 11, "coupling_weighted_root_mean_square_phonon_energy_meV": 13, "lambda_times_mean_square_phonon_energy_meV2": 74, "phonon_energy_below_which_half_of_lambda_lies_meV": 10, "highest_phonon_energy_meV": 28}, "ground_state": {"method": "r²SCAN", "program": "dft", "energy_above_hull_meV_per_atom": 0, "magnetic_order": "none"}, "notes_on_the_results": {"notes": ["The anisotropic transition temperature is from equations that let the gap vary over the Fermi surface, and follow the density of states away from the Fermi level. At a quarter of that temperature, the middle 90% of the states at the Fermi level have gaps of 0.062 to 0.179 meV, a spread of 96% of their mean. With a transition under 1 K, that spread is unsure, and isn't among the values.", "With an eighth of the points on the mesh for the Fermi surface, λ comes out within 1%, and the transition within 0.1 K. The full mesh's density of states is within 3% of the converged one. The phonons' own mesh wasn't refined. At q = (0, 0.5, 0.5) and q = (0.5, 0, 0.5) in the reciprocal axes of the cell that is given, where a distortion would double the primitive cell, the phonons are merely interpolated, so an instability there could be missed."]}, "run_times": {"this_property": ["r²SCAN single point, 2 runs (5 atoms): 11 s (96 k-points) and 27 s (864 k-points) on 4 vCPUs (Intel Xeon).", "r²SCAN relaxation (5 atoms, 576 k-points, 3 steps): 11 s on 16 vCPUs (Intel Xeon).", "r²SCAN DFPT electron–phonon coupling with its ground state, Boltzmann resistivity and Eliashberg equations (5 atoms, 432 k-points, 16-point q-mesh, 8,192-point fine k- and q-mesh): 39 min on 60 vCPUs (AMD EPYC).", "Together these used 39 vCPU-hours."]}}